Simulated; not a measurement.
{"series": "Loss of Me-amd from M(NMe2)3(Me-amd) as a radical, in the gas", "what_changes": "the central atom, M", "about": "These values are gathered from the members' own records, and the series may have further members that aren't given here. A pair of members is compared in the methods that have both. The methods disagree on it if two put it in opposite orders, each by more than any stated margin, and it's otherwise too close to tell if one is within that margin. Signs are counted likewise. A percentage is null where the mean size is within the margin. Agreement between methods doesn't show that they're right.", "quantities": [{"quantity": "the reaction's enthalpy at 298 K, in kJ/mol", "methods_and_checks": [{"for": ["Ti(NMe2)3(Me-amd)", "Zr(NMe2)3(Me-amd)", "Hf(NMe2)3(Me-amd)"], "about": "Single points, in Gaussian bases, on PBE0-D3(BJ) structures, with shared vibrational and spin–orbit terms. CCSD(T) is in a triple-zeta basis, with MP2's correction to quadruple zeta. A member may never have been made. The check that follows covers only the members that are marked as within it. On 30 measured transition metals' bond enthalpies (nearly all to F, Cl or methyl, and none of them to Zr or Hf), ωB97M-V is off by a mean of 18 kJ/mol (4.8%), and passes the marks that were set beforehand."}, {"for": ["Si(NMe2)3(Me-amd)"], "about": "Single points, in Gaussian bases, on PBE0-D3(BJ) structures, with shared vibrational and spin–orbit terms. CCSD(T) is in a triple-zeta basis, with MP2's correction to quadruple zeta. A member may never have been made. The check that follows covers only the members that are marked as within it. On 36 measured main-group bond enthalpies (nearly all to H, halogens or alkyls, and none of them to Ga or In), ωB97M-V is off by a mean of 10 kJ/mol (3.1%), and passes the marks that were set beforehand."}], "members": [{"member": "Ti(NMe2)3(Me-amd)", "note": "ωB97M-V's reaction energy is 39 kJ/mol below CCSD(T)'s 413 (both electronic), so the main value is unsure. The DFT code warned of Me-amd in CCSD(T) (reference not lowest), so that method's value is less sure.", "ωB97M-V": 363.2, "PBE0-D3(BJ)": 360.7, "r²SCAN-D4": 368.9, "ωB97M(2)": 395.0, "CCSD(T)": 401.9}, {"member": "Zr(NMe2)3(Me-amd)", "note": "The DFT code warned of Me-amd in CCSD(T) (reference not lowest), so that method's value is less sure.", "ωB97M-V": 449.5, "PBE0-D3(BJ)": 426.7, "r²SCAN-D4": 414.4, "ωB97M(2)": 452.6, "CCSD(T)": 450.2}, {"member": "Hf(NMe2)3(Me-amd)", "note": "The DFT code warned of Me-amd in CCSD(T) (reference not lowest), so that method's value is less sure.", "ωB97M-V": 476.8, "PBE0-D3(BJ)": 451.2, "r²SCAN-D4": 440.3, "ωB97M(2)": 481.8, "CCSD(T)": 478.0}, {"member": "Si(NMe2)3(Me-amd)", "note": "The DFT code warned of Me-amd in CCSD(T) (reference not lowest), so that method's value is less sure.", "ωB97M-V": 423.4, "PBE0-D3(BJ)": 390.0, "r²SCAN-D4": 372.9, "ωB97M(2)": 422.0, "CCSD(T)": 416.9}], "agreement": {"margin": 4.0, "all methods": {"on_each_member's_sign": {"agree": 4, "disagree": 0}, "on_each_pair's_order": {"agree": 5, "disagree": 0, "too_close_to_tell": 1}}, "PBE0-D3(BJ) against ωB97M-V": {"on_each_member's_sign": {"agree": 4, "disagree": 0}, "on_each_pair's_order": {"agree": 6, "disagree": 0}, "mean_difference": -21.1, "mean_absolute_difference_as_percent_of_the_mean_size": 4.9, "mean_absolute_difference_in_changes_between_members_as_percent_of_their_mean_size": 26.0}, "r²SCAN-D4 against ωB97M-V": {"on_each_member's_sign": {"agree": 4, "disagree": 0}, "on_each_pair's_order": {"agree": 5, "disagree": 0, "too_close_to_tell": 1}, "mean_difference": -29.1, "mean_absolute_difference_as_percent_of_the_mean_size": 7.5, "mean_absolute_difference_in_changes_between_members_as_percent_of_their_mean_size": 46.3}, "ωB97M(2) against ωB97M-V": {"on_each_member's_sign": {"agree": 4, "disagree": 0}, "on_each_pair's_order": {"agree": 6, "disagree": 0}, "mean_difference": 9.63, "mean_absolute_difference_as_percent_of_the_mean_size": 2.4, "mean_absolute_difference_in_changes_between_members_as_percent_of_their_mean_size": 27.7}, "CCSD(T) against ωB97M-V": {"on_each_member's_sign": {"agree": 4, "disagree": 0}, "on_each_pair's_order": {"agree": 6, "disagree": 0}, "mean_difference": 8.52, "mean_absolute_difference_as_percent_of_the_mean_size": 2.7, "mean_absolute_difference_in_changes_between_members_as_percent_of_their_mean_size": 37.1}}}]}